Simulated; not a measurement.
{"material": "amorphous Si₀.₆Y₀.₄O₁.₈ on 3C-SiC", "family": "amorphous insulators on silicon, germanium and other cubic channels", "design": {"channel": "3C-SiC", "host": "Si", "guest": "Y", "share": 0.4, "nitrogen": 0}, "what": "one periodic stack of amorphous Si₀.₆Y₀.₄O₁.₈ and 3C-SiC(001), with two interfaces", "formula": "Y12C60O74Si88", "method": "A stack is periodic, with two abrupt interfaces on 3C-SiC(001), and has no native oxide, interlayer, hydrogen or fixed charge. Both of the channel's faces end in Si. The insulator has just enough extra anions to take the electrons of the faces' cut bonds. The insulator was melted and quenched between the faces by the learned potential PET-MAD, with every mass set to 25 u, under restraints that keep the channel whole, its back bonds free of anions, the anions apart and the film unpolarised. Then r²SCAN relaxed it for up to about eight steps at one k-point, with the channel's inner planes held, and lined up the two sides by the potentials at their atoms. The insulator's edges are medians over 6 cells of the glass alone, which PET-MAD quenched and r²SCAN relaxed. They are from PBE0 with 1/ε∞ of exact exchange, in one snapshot of PET-MAD's zero-point and 300 K vibrations. The channel's edges are HSE06's at r²SCAN's lattice, with the valence edge raised as spin–orbit coupling raises r²SCAN's. The code is our DFT code, but for the channel's lattice and spin–orbit shift and the glass's ε∞, which are VASP's.", "check_against_measurements": {"summary": "This method failed its check, against internal photoemission from one group on 12 channels and photoemission from seven groups on silicon. Between channels, a change in the insulator's conduction edge over the channel's valence edge was 0.68 eV off (root mean square), where 0.5 was allowed and predicting no change gives 0.70. A change of insulator was 0.69 eV off for electrons, against 0.64, and 0.87 for holes, against 0.92. Without silica, both were about twice as far off as predicting no change. Against internal photoemission, the conduction edges of insulators other than silica lay 0.5 eV too low on silicon, on average, and 0.5 eV too high on germanium. Barriers for holes were 0.7 eV too high on average, and Al₂O₃'s and HfO₂'s on silicon 0.9 to 2.3 eV too high. Nine of the alloy channels weren't compared, SiGe among them. The channel's gap, which the barrier for electrons subtracts, is unchecked, as are the density, the permittivity and the bonds.", "properties": {}}, "caveats": ["The potential feels no long-range field, and it sets where the ions near the interface end up, and so the interface's dipole. Melting eight pairs again in r²SCAN moved their mean barriers by up to 0.7 eV, and the standard errors leave that out.", "A stack has a gap if r²SCAN gives it over 0.3 eV at its one k-point. The others are averaged in, and the mean is unsound if they are the majority.", "By our own rule, a cell is partly crystallised if its cations' strongest Bragg peak is over half a perfect crystal's. Glassy ones have 0.15 to 0.4 of it, and some lie between.", "The hybrid's gaps of these glasses can miss those of real films by about 2 eV either way. Silica's is 9.9 eV against a measured 8.9 (Afanas'ev and Stesmans, 2000)."], "against_photoemission": "This very pair wasn't compared. In the check's SiO₂ on 3C-SiC, the insulator's conduction edge over the channel's valence edge is within 0.1 eV of one group's measured value, and the barrier for holes is 1.09 eV above what follows from that group's gap of the insulator. This design may miss by another amount.", "this_stack": {"electron_barrier_ev": 3.952, "hole_barrier_ev": 1.434, "r2scan_gap_at_one_k_point_ev": 2.409}, "mean_of_all_stacks": {"electron_barrier_ev": 3.147, "hole_barrier_ev": 2.241, "percent_with_a_gap": 100.0}, "partly_crystallised": false, "strongest_bragg_peak_of_the_cations": 0.304, "mean_atom_of_the_channel_faces": {"bonds_to_insulator_anions": 2.0, "bonds_to_insulator_cations": 0.0, "bonds_along_the_face": 0.0, "share_with_under_four_bonds": 0.0}, "largest_force_left_ev_angstrom": 0.53, "quench_ps": 14.1, "structure_from_learned_potential": {"lattice_angstrom": [[8.708, 4.354, 0.0], [-4.354, 8.708, 0.0], [0.0, 0.0, 30.983]], "sites_fractional": [["Si", 0.0162, 0.0024, 0.4267], ["Si", 0.2935, 0.096, 0.4123], ["Si", 0.218, 0.4057, 0.4177], ["Si", 0.5048, 0.5008, 0.4193], ["Si", 0.3792, 0.791, 0.4164], ["Si", 0.6546, 0.9013, 0.4237], ["Si", 0.5665, 0.2019, 0.428], ["Si", 0.9309, 0.3195, 0.4241], ["Si", 0.7972, 0.6018, 0.4206], ["Si", 0.0922, 0.6977, 0.4198], ["C", 0.2527, 0.2523, 0.383], ["C", 0.3423, 0.9438, 0.3821], ["C", 0.4464, 0.6465, 0.3845], ["C", 0.5491, 0.3475, 0.3869], ["C", 0.6364, 0.056, 0.3888], ["C", 0.7425, 0.7582, 0.3896], ["C", 0.8536, 0.4519, 0.3867], ["C", 0.9498, 0.1516, 0.3919], ["C", 0.0447, 0.8535, 0.388], ["C", 0.1516, 0.5524, 0.3851], ["Si", 0.0972, 0.2003, 0.351], ["Si", 0.1922, 0.8975, 0.3496], ["Si", 0.299, 0.5994, 0.3496], ["Si", 0.4038, 0.3008, 0.3496], ["Si", 0.497, 0.0004, 0.35], ["Si", 0.5982, 0.7009, 0.3512], ["Si", 0.7018, 0.397, 0.3522], ["Si", 0.7958, 0.1011, 0.3544], ["Si", 0.8943, 0.804, 0.3527], ["Si", 0.0005, 0.501, 0.3505], ["C", 0.15, 0.05, 0.3162], ["C", 0.45, 0.15, 0.3162], ["C", 0.35, 0.45, 0.3162], ["C", 0.65, 0.55, 0.3162], ["C", 0.55, 0.85, 0.3162], ["C", 0.85, 0.95, 0.3162], ["C", 0.75, 0.25, 0.3162], ["C", 0.05, 0.35, 0.3162], ["C", 0.95, 0.65, 0.3162], ["C", 0.25, 0.75, 0.3162], ["Si", 0.0, 0.0, 0.2811], ["Si", 0.3, 0.1, 0.2811], ["Si", 0.2, 0.4, 0.2811], ["Si", 0.5, 0.5, 0.2811], ["Si", 0.4, 0.8, 0.2811], ["Si", 0.7, 0.9, 0.2811], ["Si", 0.6, 0.2, 0.2811], ["Si", 0.9, 0.3, 0.2811], ["Si", 0.8, 0.6, 0.2811], ["Si", 0.1, 0.7, 0.2811], ["C", 0.25, 0.25, 0.2459], ["C", 0.35, 0.95, 0.2459], ["C", 0.45, 0.65, 0.2459], ["C", 0.55, 0.35, 0.2459], ["C", 0.65, 0.05, 0.2459], ["C", 0.75, 0.75, 0.2459], ["C", 0.85, 0.45, 0.2459], ["C", 0.95, 0.15, 0.2459], ["C", 0.05, 0.85, 0.2459], ["C", 0.15, 0.55, 0.2459], ["Si", 0.1, 0.2, 0.2108], ["Si", 0.2, 0.9, 0.2108], ["Si", 0.3, 0.6, 0.2108], ["Si", 0.4, 0.3, 0.2108], ["Si", 0.5, 1.0, 0.2108], ["Si", 0.6, 0.7, 0.2108], ["Si", 0.7, 0.4, 0.2108], ["Si", 0.8, 0.1, 0.2108], ["Si", 0.9, 0.8, 0.2108], ["Si", 1.0, 0.5, 0.2108], ["C", 0.15, 0.05, 0.1757], ["C", 0.45, 0.15, 0.1757], ["C", 0.35, 0.45, 0.1757], ["C", 0.65, 0.55, 0.1757], ["C", 0.55, 0.85, 0.1757], ["C", 0.85, 0.95, 0.1757], ["C", 0.75, 0.25, 0.1757], ["C", 0.05, 0.35, 0.1757], ["C", 0.95, 0.65, 0.1757], ["C", 0.25, 0.75, 0.1757], ["Si", 0.0, 0.0, 0.1405], ["Si", 0.3, 0.1, 0.1405], ["Si", 0.2, 0.4, 0.1405], ["Si", 0.5, 0.5, 0.1405], ["Si", 0.4, 0.8, 0.1405], ["Si", 0.7, 0.9, 0.1405], ["Si", 0.6, 0.2, 0.1405], ["Si", 0.9, 0.3, 0.1405], ["Si", 0.8, 0.6, 0.1405], ["Si", 0.1, 0.7, 0.1405], ["C", 0.25, 0.25, 0.1054], ["C", 0.35, 0.95, 0.1054], ["C", 0.45, 0.65, 0.1054], ["C", 0.55, 0.35, 0.1054], ["C", 0.65, 0.05, 0.1054], ["C", 0.75, 0.75, 0.1054], ["C", 0.85, 0.45, 0.1054], ["C", 0.95, 0.15, 0.1054], ["C", 0.05, 0.85, 0.1054], ["C", 0.15, 0.55, 0.1054], ["Si", 0.0997, 0.1981, 0.071], ["Si", 0.1965, 0.8997, 0.0687], ["Si", 0.2976, 0.6019, 0.0709], ["Si", 0.4008, 0.2995, 0.0716], ["Si", 0.5036, 0.0035, 0.0687], ["Si", 0.6013, 0.7053, 0.0708], ["Si", 0.6978, 0.3987, 0.0708], ["Si", 0.7969, 0.0985, 0.0673], ["Si", 0.9048, 0.8003, 0.0684], ["Si", 0.0017, 0.4974, 0.0714], ["C", 0.1488, 0.053, 0.0342], ["C", 0.4502, 0.1566, 0.0344], ["C", 0.3492, 0.45, 0.0376], ["C", 0.6508, 0.5531, 0.038], ["C", 0.5566, 0.8532, 0.0324], ["C", 0.8576, 0.9484, 0.03], ["C", 0.739, 0.2527, 0.0318], ["C", 0.0495, 0.3474, 0.0365], ["C", 0.9559, 0.6429, 0.035], ["C", 0.2466, 0.7473, 0.032], ["Si", 0.0016, 0.0309, 0.9943], ["Si", 0.3027, 0.0982, 0.0011], ["Si", 0.2054, 0.3831, 0.0032], ["Si", 0.4951, 0.5182, 0.0068], ["Si", 0.4003, 0.8075, 0.0006], ["Si", 0.7162, 0.8787, 0.9934], ["Si", 0.5764, 0.2315, 0.9932], ["Si", 0.8948, 0.3093, 0.002], ["Si", 0.8038, 0.5894, 0.0031], ["Si", 0.1055, 0.663, 0.9966], ["O", 0.0464, 0.2838, 0.7772], ["Y", 0.6656, 0.5854, 0.5936], ["Y", 0.5215, 0.5546, 0.9057], ["O", 0.8252, 0.3825, 0.8216], ["Si", 0.1605, 0.3408, 0.5521], ["Si", 0.469, 0.101, 0.7339], ["O", 0.0458, 0.7252, 0.9527], ["Si", 0.7417, 0.2231, 0.724], ["O", 0.0744, 0.9753, 0.9509], ["O", 0.9899, 0.7331, 0.6974], ["O", 0.7876, 0.1034, 0.7578], ["Si", 0.9248, 0.3995, 0.7789], ["O", 0.7569, 0.9089, 0.8135], ["O", 0.4901, 0.926, 0.8769], ["O", 0.3795, 0.5587, 0.8529], ["O", 0.197, 0.504, 0.5491], ["O", 0.0307, 0.8077, 0.6128], ["O", 0.5349, 0.0143, 0.7744], ["O", 0.9484, 0.9604, 0.4728], ["O", 0.0077, 0.3285, 0.5328], ["Y", 0.2063, 0.3255, 0.7254], ["O", 0.6788, 0.6581, 0.882], ["O", 0.5401, 0.3967, 0.9737], ["O", 0.4505, 0.6561, 0.9751], ["O", 0.5182, 0.3706, 0.6072], ["O", 0.3522, 0.2869, 0.8355], ["O", 0.1337, 0.9552, 0.5426], ["O", 0.7133, 0.9569, 0.949], ["O", 0.3926, 0.7099, 0.7218], ["Si", 0.1131, 0.1454, 0.6306], ["O", 0.9837, 0.5547, 0.7734], ["O", 0.2387, 0.7487, 0.4444], ["Si", 0.8496, 0.3063, 0.5197], ["O", 0.5619, 0.426, 0.8018], ["O", 0.359, 0.4529, 0.4445], ["O", 0.9466, 0.6487, 0.4447], ["O", 0.2728, 0.7634, 0.5761], ["O", 0.3199, 0.4848, 0.7729], ["Si", 0.3903, 0.4362, 0.819], ["O", 0.1181, 0.1986, 0.6787], ["Y", 0.4645, 0.1581, 0.8839], ["O", 0.4192, 0.1249, 0.4449], ["O", 0.4588, 0.5675, 0.549], ["O", 0.9555, 0.1029, 0.6167], ["O", 0.5946, 0.2702, 0.4738], ["O", 0.8128, 0.3681, 0.738], ["O", 0.1663, 0.5182, 0.9751], ["O", 0.5041, 0.0155, 0.546], ["O", 0.2854, 0.2583, 0.5263], ["O", 0.3513, 0.9523, 0.9763], ["Si", 0.4373, 0.4584, 0.6436], ["O", 0.6551, 0.1688, 0.8304], ["O", 0.3851, 0.3963, 0.6885], ["Y", 0.1645, 0.0585, 0.8005], ["O", 0.7534, 0.7201, 0.9752], ["O", 0.1696, 0.0523, 0.4455], ["Si", 0.6846, 0.0419, 0.795], ["O", 0.0689, 0.8827, 0.7719], ["Y", 0.3101, 0.0372, 0.5143], ["Si", 0.312, 0.6012, 0.5728], ["O", 0.5746, 0.2395, 0.7296], ["Si", 0.6702, 0.3416, 0.834], ["O", 0.2548, 0.2439, 0.9754], ["Si", 0.0801, 0.8448, 0.9173], ["Y", 0.512, 0.3393, 0.5368], ["O", 0.8191, 0.9059, 0.6603], ["O", 0.8185, 0.1431, 0.5253], ["Si", 0.1564, 0.8815, 0.5887], ["O", 0.5557, 0.5722, 0.6579], ["O", 0.7391, 0.4031, 0.5442], ["Si", 0.8129, 0.062, 0.6398], ["O", 0.8295, 0.6491, 0.6308], ["O", 0.4817, 0.0125, 0.6913], ["O", 0.6482, 0.5544, 0.4441], ["O", 0.7578, 0.8916, 0.5419], ["O", 0.2086, 0.0086, 0.62], ["O", 0.6878, 0.061, 0.6056], ["O", 0.6066, 0.3583, 0.8813], ["Y", 0.7388, 0.8578, 0.8851], ["O", 0.8426, 0.3262, 0.4671], ["Y", 0.878, 0.76, 0.7585], ["Y", 0.5548, 0.8087, 0.6794], ["O", 0.3019, 0.8538, 0.8153], ["Si", 0.815, 0.9931, 0.5044], ["Y", 0.2264, 0.7156, 0.767], ["O", 0.9672, 0.8579, 0.8809], ["Y", 0.5299, 0.5341, 0.7333], ["O", 0.315, 0.1455, 0.7497], ["O", 0.2371, 0.8108, 0.9], ["O", 0.7798, 0.1774, 0.676], ["O", 0.703, 0.9813, 0.4662], ["O", 0.0839, 0.3575, 0.4443], ["O", 0.1608, 0.2729, 0.5995], ["Si", 0.3294, 0.8987, 0.865], ["O", 0.8493, 0.4508, 0.9757], ["O", 0.585, 0.8066, 0.6018], ["O", 0.3119, 0.5449, 0.6222], ["O", 0.2607, 0.0536, 0.8657], ["Si", 0.9237, 0.7666, 0.6516], ["O", 0.5102, 0.8382, 0.4451], ["Si", 0.6251, 0.9419, 0.574], ["O", 0.9421, 0.1768, 0.9741], ["O", 0.6793, 0.7068, 0.7296], ["O", 0.5435, 0.1578, 0.949]]}, "structure_after_r2scan": {"lattice_angstrom": [[8.708, 4.354, 0.0], [-4.354, 8.708, 0.0], [0.0, 0.0, 30.983]], "sites_fractional": [["Si", 0.0229, 1.0, 0.4266], ["Si", 0.2967, 0.0976, 0.4131], ["Si", 0.221, 0.4064, 0.4177], ["Si", 0.5065, 0.5002, 0.4203], ["Si", 0.3792, 0.7914, 0.416], ["Si", 0.657, 0.8958, 0.4236], ["Si", 0.573, 0.1985, 0.4277], ["Si", 0.9365, 0.3135, 0.4254], ["Si", 0.7991, 0.6, 0.4211], ["Si", 0.0937, 0.6973, 0.42], ["C", 0.2546, 0.2527, 0.3832], ["C", 0.3437, 0.9448, 0.3821], ["C", 0.4483, 0.6465, 0.385], ["C", 0.5511, 0.3467, 0.3876], ["C", 0.6401, 0.0525, 0.3893], ["C", 0.7427, 0.7549, 0.3894], ["C", 0.8551, 0.448, 0.3884], ["C", 0.9536, 0.1493, 0.392], ["C", 0.0465, 0.8521, 0.3878], ["C", 0.1531, 0.5525, 0.3852], ["Si", 0.0991, 0.2002, 0.3513], ["Si", 0.1937, 0.898, 0.3496], ["Si", 0.3, 0.5997, 0.3498], ["Si", 0.4049, 0.3008, 0.35], ["Si", 0.4985, 0.0003, 0.3503], ["Si", 0.5987, 0.7001, 0.3512], ["Si", 0.7029, 0.3963, 0.3528], ["Si", 0.7982, 0.0999, 0.3547], ["Si", 0.8953, 0.8034, 0.3528], ["Si", 0.0011, 0.5001, 0.3513], ["C", 0.15, 0.05, 0.3162], ["C", 0.45, 0.15, 0.3162], ["C", 0.35, 0.45, 0.3162], ["C", 0.65, 0.55, 0.3162], ["C", 0.55, 0.85, 0.3162], ["C", 0.85, 0.95, 0.3162], ["C", 0.75, 0.25, 0.3162], ["C", 0.05, 0.35, 0.3162], ["C", 0.95, 0.65, 0.3162], ["C", 0.25, 0.75, 0.3162], ["Si", 0.0, 0.0, 0.2811], ["Si", 0.3, 0.1, 0.2811], ["Si", 0.2, 0.4, 0.2811], ["Si", 0.5, 0.5, 0.2811], ["Si", 0.4, 0.8, 0.2811], ["Si", 0.7, 0.9, 0.2811], ["Si", 0.6, 0.2, 0.2811], ["Si", 0.9, 0.3, 0.2811], ["Si", 0.8, 0.6, 0.2811], ["Si", 0.1, 0.7, 0.2811], ["C", 0.25, 0.25, 0.2459], ["C", 0.35, 0.95, 0.2459], ["C", 0.45, 0.65, 0.2459], ["C", 0.55, 0.35, 0.2459], ["C", 0.65, 0.05, 0.2459], ["C", 0.75, 0.75, 0.2459], ["C", 0.85, 0.45, 0.2459], ["C", 0.95, 0.15, 0.2459], ["C", 0.05, 0.85, 0.2459], ["C", 0.15, 0.55, 0.2459], ["Si", 0.1, 0.2, 0.2108], ["Si", 0.2, 0.9, 0.2108], ["Si", 0.3, 0.6, 0.2108], ["Si", 0.4, 0.3, 0.2108], ["Si", 0.5, 1.0, 0.2108], ["Si", 0.6, 0.7, 0.2108], ["Si", 0.7, 0.4, 0.2108], ["Si", 0.8, 0.1, 0.2108], ["Si", 0.9, 0.8, 0.2108], ["Si", 1.0, 0.5, 0.2108], ["C", 0.15, 0.05, 0.1757], ["C", 0.45, 0.15, 0.1757], ["C", 0.35, 0.45, 0.1757], ["C", 0.65, 0.55, 0.1757], ["C", 0.55, 0.85, 0.1757], ["C", 0.85, 0.95, 0.1757], ["C", 0.75, 0.25, 0.1757], ["C", 0.05, 0.35, 0.1757], ["C", 0.95, 0.65, 0.1757], ["C", 0.25, 0.75, 0.1757], ["Si", 0.0, 0.0, 0.1405], ["Si", 0.3, 0.1, 0.1405], ["Si", 0.2, 0.4, 0.1405], ["Si", 0.5, 0.5, 0.1405], ["Si", 0.4, 0.8, 0.1405], ["Si", 0.7, 0.9, 0.1405], ["Si", 0.6, 0.2, 0.1405], ["Si", 0.9, 0.3, 0.1405], ["Si", 0.8, 0.6, 0.1405], ["Si", 0.1, 0.7, 0.1405], ["C", 0.25, 0.25, 0.1054], ["C", 0.35, 0.95, 0.1054], ["C", 0.45, 0.65, 0.1054], ["C", 0.55, 0.35, 0.1054], ["C", 0.65, 0.05, 0.1054], ["C", 0.75, 0.75, 0.1054], ["C", 0.85, 0.45, 0.1054], ["C", 0.95, 0.15, 0.1054], ["C", 0.05, 0.85, 0.1054], ["C", 0.15, 0.55, 0.1054], ["Si", 0.0998, 0.1987, 0.071], ["Si", 0.1972, 0.8997, 0.0687], ["Si", 0.2972, 0.6023, 0.0704], ["Si", 0.3999, 0.3009, 0.072], ["Si", 0.5037, 0.0025, 0.0688], ["Si", 0.6018, 0.7056, 0.0704], ["Si", 0.6982, 0.3988, 0.0714], ["Si", 0.7989, 0.0974, 0.0677], ["Si", 0.9044, 0.8004, 0.0683], ["Si", 0.0019, 0.4978, 0.0712], ["C", 0.1506, 0.0537, 0.0352], ["C", 0.45, 0.1573, 0.0366], ["C", 0.3488, 0.4501, 0.0378], ["C", 0.6505, 0.5517, 0.0387], ["C", 0.5586, 0.8541, 0.0319], ["C", 0.8599, 0.948, 0.0296], ["C", 0.7421, 0.2516, 0.0338], ["C", 0.0491, 0.3481, 0.0368], ["C", 0.9553, 0.6437, 0.0349], ["C", 0.2454, 0.748, 0.0319], ["Si", 0.0083, 0.0301, 0.9947], ["Si", 0.3045, 0.1009, 0.0023], ["Si", 0.2047, 0.3859, 0.0034], ["Si", 0.4948, 0.5165, 0.0067], ["Si", 0.4016, 0.8041, 0.0002], ["Si", 0.7192, 0.8811, 0.9924], ["Si", 0.5815, 0.2272, 0.9985], ["Si", 0.8954, 0.3068, 0.0027], ["Si", 0.8025, 0.5884, 0.0045], ["Si", 0.1034, 0.6665, 0.996], ["O", 0.1165, 0.1747, 0.7844], ["Y", 0.701, 0.5284, 0.594], ["Y", 0.6274, 0.4754, 0.9085], ["O", 0.9184, 0.3036, 0.8285], ["Si", 0.2, 0.2742, 0.5552], ["Si", 0.5376, 0.0106, 0.744], ["O", 0.0464, 0.7369, 0.9516], ["Si", 0.8053, 0.1324, 0.7305], ["O", 0.0935, 0.9801, 0.9521], ["O", 0.0503, 0.6651, 0.6916], ["O", 0.8539, 0.0033, 0.7606], ["Si", 0.0066, 0.2998, 0.7835], ["O", 0.8245, 0.8259, 0.8241], ["O", 0.5574, 0.8225, 0.8913], ["O", 0.483, 0.4921, 0.8565], ["O", 0.2272, 0.4388, 0.556], ["O", 0.0666, 0.7503, 0.6076], ["O", 0.6029, 0.9302, 0.7861], ["O", 0.9644, 0.9506, 0.4735], ["O", 0.0483, 0.2572, 0.5334], ["Y", 0.2793, 0.2255, 0.7336], ["O", 0.7891, 0.5848, 0.8902], ["O", 0.5452, 0.3876, 0.9765], ["O", 0.4545, 0.6533, 0.9776], ["O", 0.5627, 0.29, 0.6128], ["O", 0.4552, 0.2189, 0.8505], ["O", 0.2002, 0.8821, 0.5408], ["O", 0.7366, 0.9496, 0.9457], ["O", 0.4799, 0.6246, 0.7336], ["Si", 0.1633, 0.0757, 0.6336], ["O", 0.0779, 0.446, 0.7714], ["O", 0.2403, 0.7488, 0.4445], ["Si", 0.8869, 0.267, 0.5224], ["O", 0.6555, 0.3443, 0.8083], ["O", 0.3607, 0.453, 0.4446], ["O", 0.9479, 0.6489, 0.4449], ["O", 0.3181, 0.6876, 0.5832], ["O", 0.4065, 0.389, 0.7811], ["Si", 0.4869, 0.3574, 0.8266], ["O", 0.1822, 0.1228, 0.6822], ["Y", 0.5585, 0.0752, 0.8916], ["O", 0.4249, 0.1255, 0.4445], ["O", 0.4953, 0.4878, 0.5551], ["O", 0.004, 0.0371, 0.6209], ["O", 0.6161, 0.2485, 0.4742], ["O", 0.8835, 0.2712, 0.7463], ["O", 0.161, 0.5206, 0.9758], ["O", 0.5451, 0.9779, 0.5503], ["O", 0.3285, 0.1978, 0.53], ["O", 0.3569, 0.9554, 0.979], ["Si", 0.4865, 0.3821, 0.6487], ["O", 0.7458, 0.0881, 0.8358], ["O", 0.448, 0.3174, 0.6948], ["Y", 0.1977, 0.9415, 0.816], ["O", 0.7529, 0.7172, 0.9752], ["O", 0.1742, 0.0511, 0.4456], ["Si", 0.759, 0.9549, 0.8016], ["O", 0.1476, 0.7653, 0.7772], ["Y", 0.3596, 0.983, 0.5112], ["Si", 0.3513, 0.5247, 0.5793], ["O", 0.6402, 0.1529, 0.7396], ["Si", 0.7639, 0.2591, 0.84], ["O", 0.2554, 0.2459, 0.9774], ["Si", 0.1316, 0.8484, 0.9208], ["Y", 0.5639, 0.2545, 0.5444], ["O", 0.8667, 0.8381, 0.662], ["O", 0.8223, 0.1123, 0.5283], ["Si", 0.207, 0.8132, 0.5883], ["O", 0.6043, 0.4998, 0.6604], ["O", 0.7835, 0.3632, 0.5493], ["Si", 0.8609, 0.9953, 0.643], ["O", 0.8672, 0.5893, 0.631], ["O", 0.562, 0.923, 0.7017], ["O", 0.6511, 0.5528, 0.445], ["O", 0.7897, 0.8529, 0.5407], ["O", 0.2545, 0.939, 0.6207], ["O", 0.734, 0.0031, 0.6095], ["O", 0.7129, 0.2789, 0.8887], ["Y", 0.7986, 0.7894, 0.8937], ["O", 0.8655, 0.2983, 0.4713], ["Y", 0.9683, 0.6482, 0.754], ["Y", 0.6324, 0.7228, 0.686], ["O", 0.3501, 0.754, 0.8339], ["Si", 0.8302, 0.9649, 0.5046], ["Y", 0.3211, 0.6184, 0.7803], ["O", 0.0684, 0.8734, 0.8739], ["Y", 0.6063, 0.4412, 0.7371], ["O", 0.3828, 0.0492, 0.7579], ["O", 0.2868, 0.7822, 0.9184], ["O", 0.8336, 0.1057, 0.6808], ["O", 0.7155, 0.9557, 0.4675], ["O", 0.0881, 0.3604, 0.4446], ["O", 0.2002, 0.2052, 0.6023], ["Si", 0.3963, 0.8236, 0.8785], ["O", 0.8434, 0.4478, 0.9769], ["O", 0.6288, 0.7509, 0.6016], ["O", 0.3563, 0.4646, 0.6286], ["O", 0.3546, 0.9836, 0.8703], ["Si", 0.9713, 0.703, 0.6483], ["O", 0.5062, 0.8423, 0.4467], ["Si", 0.6646, 0.8916, 0.5767], ["O", 0.9438, 0.1744, 0.9753], ["O", 0.7607, 0.6066, 0.732], ["O", 0.5612, 0.1427, 0.9562]]}, "definitions": "The barrier for holes is the channel's valence edge less the insulator's, and that for electrons is the insulator's conduction edge less the channel's. By our own rule, the glass's valence edge passes over one filled level for every 20 anions, which in oxides usually puts it 0.2 to 0.7 eV under the highest, and with nitrogen can put it further. Its conduction edge passes over up to as many empty levels that are spread over fewer than ten atoms.", "run_times": ["r²SCAN and HSE06 on the channel's crystal in our DFT code (8 atoms): 9 s on 16 vCPUs (AMD EPYC).", "melt, quench and vibrations of the glass with PET-MAD, 6 runs (112 atoms): 1,840 to 2,457 s each on 4 vCPUs (AMD EPYC).", "r²SCAN relaxation of the glass in our DFT code, 6 runs (112 atoms): 93 to 392 s each on 16 vCPUs (AMD EPYC, Intel Xeon).", "levels of the glass in our DFT code, once with HSE06 and twice with dielectric-dependent PBE0, 6 runs (112 atoms): 180 to 493 s each on 16 vCPUs (AMD EPYC, Intel Xeon).", "melt and quench of the insulator on the channel with PET-MAD, 10 runs (234 atoms): 1,128 to 1,567 s each on 16 vCPUs (AMD EPYC).", "r²SCAN relaxation of the stack in our DFT code, 10 runs (234 atoms): 71 to 448 s each on 16 vCPUs (AMD EPYC, Intel Xeon)."]}